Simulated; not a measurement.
{"formula": "FeGa2VO6", "space_group": "C2/c", "property": "orbital make-up of the electronic states", "method": {"name": "r²SCAN+U (U = 2.5 eV on Fe and 1 eV on V), with Löwdin's projections of the states", "program": "our DFT code", "known_error": "In our tests on eleven compounds of Cr to Ni, VASP's U, which acts on other orbitals than our DFT code's, gave the d states 1 to 9 points more of the valence edge, in one made the lowest empty state another band's, and moved the d states' centre up by up to 0.4 eV and the anion's p down by up to 0.6 in the five where those were compared, while another choice of orbitals often changes a share by 10 to 60% of itself."}, "notes": ["Our DFT code projects the states on free atoms' orbitals, made orthogonal by Löwdin's method, and our own script averages over energy, so counts and shares are approximate.", "A shell's centre is the mean energy of the middle 80% of its filled states, over all its element's atoms, and its marks are the means around their 10% and 90% points. Its count includes its share of the bonds, so a formally empty shell has one too.", "What a shell has below the lowest energy that is counted, as in the 2s bands of N, O and F, is left out, so its count can be short.", "Energies are from the valence-band top, and states are counted down to −12 eV, or −17 for Ga 4s. A shell may have gaps between its marks, so its centre is a mean and needn't be a level. Weight in a distant band can pull a mark far out, and the centre too.", "The U lowers the filled states of the shell that it acts on and raises the empty ones, so these figures depend on its size.", "The shares of the highest filled and the lowest empty state are means over any states that are degenerate with them. Those within 0.3 eV can differ, since a flatter band nearby can outweigh that state.", "The rest of the states lies in shells that aren't named, such as most elements' outer s, or in no orbital, as between the atoms. Most metals' empty p shells aren't projected on, so their neighbours' counts and shares take in part of that weight.", "The remaining notes are on the crystal's structure and ground state.", "In our tests on oxides, the gap in r²SCAN with a U missed measured ones by 0.5 eV on average, and was about as often too wide as too narrow.", "r²SCAN+U can choose the wrong magnetic order, or give one to a crystal that really has none."], "caution": "The crystal's structure or ground state is in some doubt; see the notes after the results.", "structure": {"cell": {"a": 9.542, "b": 9.007, "c": 5.172, "beta": 99.07}, "sites": [["Fe", "4e", 0, 0.0876, 0.25], ["Ga", "8f", 0.1884, 0.4087, 0.303], ["V", "4e", 0, 0.7384, 0.25], ["O", "8f", 0.1009, 0.2643, 0.084], ["O", "8f", 0.1164, 0.0982, 0.6418], ["O", "8f", 0.1345, 0.4141, 0.6315]], "relaxed_in": "r²SCAN+U (U = 2.5 eV on Fe and 1 eV on V)", "starting_structure": "a calculated one from the Alexandria database"}, "values": {"filled_shells": {"Fe 3d": {"electrons_per_atom": 6.2, "centre_eV": -3.47, "lower_mark_eV": -6.2, "upper_mark_eV": -0.4}, "Ga 4s": {"electrons_per_atom": 0.5, "centre_eV": -7.6, "lower_mark_eV": -8.2, "upper_mark_eV": -5.1}, "Ga 4p": {"electrons_per_atom": 0.7, "centre_eV": -5.5, "lower_mark_eV": -7.0, "upper_mark_eV": -3.4}, "V 3d": {"electrons_per_atom": 2.9, "centre_eV": -4.12, "lower_mark_eV": -6.9, "upper_mark_eV": -1.0}, "O 2p": {"electrons_per_atom": 5.0, "centre_eV": -4.43, "lower_mark_eV": -7.0, "upper_mark_eV": -2.4}}, "shares_within_0.3_eV_of_the_valence_band_top_percent": {"Fe 3d": 89, "O 2p": 7, "V 3d": 2, "the rest": 1}, "shares_within_0.3_eV_of_the_conduction_band_bottom_percent": {"V 3d": 76, "O 2p": 18, "Ga 4p": 2, "Ga 4s": 1, "Fe 3d": 1, "the rest": 3}, "shares_of_the_highest_filled_state_percent": {"Fe 3d": 91, "O 2p": 7, "V 3d": 1, "the rest": 1}, "shares_of_the_lowest_empty_state_percent": {"V 3d": 79, "O 2p": 13, "Ga 4s": 2, "Ga 4p": 2, "Fe 3d": 1, "the rest": 4}}, "ground_state": {"method": "r²SCAN+U", "program": "our DFT code", "energy_above_hull_meV_per_atom": 43, "magnetic_order": "antiferromagnetic", "kind_of_order_is_decided_in_this_method": false}, "notes_on_the_results": {"notes": ["The remaining notes are on the crystal's structure and ground state.", "The magnetic order is undecided, since the lowest states are too close to rank with confidence.", "The gap depends on the order: in r²SCAN+U and on the same k-points, another state, with a net moment of 5.0 μB per formula unit, has a gap that is 0.09 eV narrower.", "The electrons with a U may settle in several states, and this is the lowest that a search found in this cell."]}, "run_times": {"this_property": ["Our DFT code, r²SCAN+U single point with density of states (40 atoms, 72 k-points, 396-point k-mesh for the density of states, spin-polarised): 3.7 min on 16 vCPUs (Intel Xeon)."]}}